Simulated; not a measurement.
{"formula": "Fe2AsSe3", "space_group": "Pm", "property": "electric field gradients and quadrupole couplings", "method": {"name": "r²SCAN", "program": "dft", "known_error": "In our tests on 74 crystals, none a known magnet or with a U, 83 quadrupole couplings lay typically 10% from the measured ones, but small ones can be far off, and in four salts with nearly degenerate d orbitals Fe's Mössbauer splittings were mostly 1.6 to 3 times too large."}, "notes": ["The gradients are for atoms at rest. Vzz is the tensor's principal value of largest size. A coupling is the size of eQVzz/h, for the isotope's tabulated quadrupole moment Q (Stone, IAEA, INDC(NDS)-0833, 2021). A site's number counts its element's sites in the structure's order.", "The gradients are those of the magnetic state, whose order, uneven filling of the orbitals or slight distortion can give a site a gradient or an asymmetry that the structure's symmetry forbids. Where it makes a site's atoms differ, the largest is given. An NQR line leaves out the hyperfine field of that order, which would split it.", "The remaining notes are on the crystal's structure and ground state.", "Without a U, r²SCAN can turn an insulating sulfide or selenide with moments into a metal, as r²SCAN did GaV₄S₈ in our tests, though most such metals had no gap in HSE06 either.", "r²SCAN can give a metal moments that are too large, or that the real one lacks, and can choose the wrong order."], "values": {"sites": {"Fe1": {"Vzz_1e21_V_per_m2": 2.29, "asymmetry": 0.46}, "Fe2": {"Vzz_1e21_V_per_m2": -9.03, "asymmetry": 0.25}, "As": {"Vzz_1e21_V_per_m2": 23.2, "asymmetry": 0.49, "Vzz_axis": "towards a neighbouring Se", "isotope": "75As", "quadrupole_coupling_size_MHz": 175, "highest_NQR_line_MHz": 90.8}, "Se1": {"Vzz_1e21_V_per_m2": 14.7, "asymmetry": 0.29}, "Se2": {"Vzz_1e21_V_per_m2": 28.3, "asymmetry": 0.3}, "Se3": {"Vzz_1e21_V_per_m2": 27.9, "asymmetry": 0.29}}}, "structure": {"cell": {"a": 4.858, "b": 3.498, "c": 5.814, "beta": 90.81}, "sites": [["Fe", "1a", 0, 0, 0], ["Fe", "1b", 0.5007, 0.5, 0.4993], ["As", "1a", 0.7958, 0, 0.3611], ["Se", "1a", 0.1937, 0, 0.6286], ["Se", "1b", 0.2874, 0.5, 0.1302], ["Se", "1b", 0.7105, 0.5, 0.8691]], "relaxed_in": "r²SCAN", "starting_structure": "a calculated one from the Open Quantum Materials Database"}, "ground_state": {"method": "r²SCAN", "program": "dft", "energy_above_hull_meV_per_atom": 85, "magnetic_order": "antiferromagnetic"}, "notes_on_the_results": {"notes": ["By Löwdin's projections, As's p orbital along the axis of Vzz holds 0.92 electrons, and the two across it 1.26 each on average. These counts move charge from anions to cations, so they compare only between sites with like neighbours, and to about 0.03 electron. In our tests such counts followed large changes of a gradient, but not always those of about 10%.", "At Fe1, Fe2, Se1, Se2 and Se3, a coarser mesh of k-points may change the gradient by up to a quarter, or by 0.04 × 10²¹ V/m² where it is small."]}, "run_times": {"this_property": ["r²SCAN single point with electric field gradients, 2 runs (12 atoms, spin-polarised): 66 s (420 k-points) and 2.0 min (936 k-points) on 16 vCPUs (AMD EPYC).", "r²SCAN single point (12 atoms, 420 k-points, spin-polarised): 71 s on 16 vCPUs (AMD EPYC).", "Together these used 69 vCPU-minutes."]}}